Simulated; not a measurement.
{"formula": "Sc6GeP2S3", "space_group": "C2/m", "property": "optical response and colour of a metal", "method": {"name": "r²SCAN", "program": "dft", "known_error": "In our tests on 21 metals, its reflectance near 633 nm missed the measured one by 4 percentage points in the median, but by 19 to 28 in copper, TiN and AuAl₂, and in an earlier test by 38 in VN."}, "notes": ["The spectrum is that of independent particles, without local fields or spin–orbit coupling. The free electrons' damping isn't calculated, but taken as 0.1 eV. The transitions between bands are smeared by 0.1 eV, and their lifetimes, which would smooth peaks and dips, are left out.", "A reflectance is a flat surface's at normal incidence, and the colour is that of its mirror reflection in daylight. They and ε are means over polarisations. The film is free-standing and has that mean ε, and the sunlight is AM1.5G. The sphere is far smaller than the wavelength, and a value for a range is a mean over photon energy.", "The lowest plasmon is taken as the first energy at which ε₁ rises through zero with an ε₂ under 2, or under 5 if that zero is sharp. The strongest peak of energy loss can lie far higher. Over 8 eV ε₁ often grazes zero, so the plasmon can be many eV wide, and another zero could have counted. Its energy hasn't been tested against measurement."], "values": {"unscreened_plasma_energy_of_free_electrons_eV": 4.27, "least_unscreened_plasma_energy_over_polarisations_eV": 4.09, "polarisation_of_plasmon_and_onset": "none, as they are those of the mean ε", "lowest_plasmon_eV": 18.28, "interband_onset_eV": null, "reflectance_percent": {"450 nm": 33, "550 nm": 35, "633 nm": 36, "650 nm": 36}, "permittivity_at_633_nm": {"ε1": 5.3, "ε2": 9.8}, "interband_ε2": {"0.5 eV": 5.2, "0.75 eV": 3.6, "1 eV": 4.3, "1.25 eV": 5.6, "1.5 eV": 6.6, "2 eV": 9.5, "3 eV": 8.0, "5 eV": 7.1}, "colour_CIELAB": {"L*": 66, "a*": 0, "b*": 2, "C*": 2}, "sunlight_absorbed_by_an_opaque_piece_percent": 59, "daylight_through_a_10_nm_film_percent": 43, "width_of_hyperbolic_range_eV": 0.0, "absorption_of_a_small_sphere_in_water_um2_per_um3": {"400 to 700 nm": 16, "700 to 1350 nm": 12}, "mean_interband_ε2_from_800_to_2500_nm": 4.9}, "structure": {"cell": {"a": 16.384, "b": 3.744, "c": 7.521, "beta": 103.56}, "sites": [["Sc", "4i", 0.1664, 0, 0.0893], ["Sc", "4i", 0.1697, 0, 0.5778], ["Sc", "4i", 0.4986, 0, 0.7496], ["Ge", "2a", 0, 0, 0], ["P", "4i", 0.3331, 0, 0.666], ["S", "2c", 0, 0, 0.5], ["S", "4i", 0.3327, 0, 0.1679]], "relaxed_in": "r²SCAN", "starting_structure": "a calculated one from the Alexandria database"}, "ground_state": {"method": "r²SCAN", "program": "dft", "energy_above_hull_meV_per_atom": 7, "magnetic_order": "none"}, "notes_on_the_results": {"notes": ["The free electrons' plasma energy is 4.27 eV (4.4 along b, 4.3 at 50° from c and 4.1 at 37° from a). The mean ε₁ first rises through zero at 1.18 eV, but with an ε₂ of 6.2 that is too damped to count as a plasmon. The lowest zero that is sharp, or has little loss, is the plasmon at 18.28 eV.", "Up to 8 eV, the mean ε₂ of the transitions between bands has a local peak of 9.5 at 2.0 eV. It is already over 1 at 0.3 eV, the lowest energy that is looked at, so no onset is given. A clear window, in which it stays under 1 just above the plasmon, is looked for only where the plasmon lies under 5 eV.", "At 633 nm, depending on the polarisation, the reflectance runs from 34 to 37%, a contrast of 3 points.", "Between 0.5 and 5 eV, a small sphere of it in water absorbs with its most prominent peak at 1.10 eV, where its cross-section for each volume is 18 μm² per μm³ and ε is −2.4 + 5.4i for the polarisation that absorbs most. By 5 eV that cross-section has risen further, to 46. The sphere's plasmon needs ε₁ near −3.5 and a small ε₂.", "From 5.95 eV to 7.25 eV, ε₁ is negative for one polarisation and positive for another, and that is the widest of several such stretches. But to count as hyperbolic it has to be larger in size than ε₂ in both, and no such range is 0.05 eV wide. Within that stretch it comes nearest at 6.16 eV, where ε is −0.90 + 7.1i along b and 1.5 + 6.5i at 32° from c."]}, "run_times": {"this_property": ["r²SCAN single point with independent-particle optics (12 atoms, 288 k-points, 152 bands, k·p interpolation between the k-points): 59 s on 16 vCPUs (AMD EPYC)."]}}